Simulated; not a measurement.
{"formula": "TiV15O24", "space_group": "P1", "property": "band gap and magnetic moments under pressure", "method": {"name": "r²SCAN+U (U = 1.4 eV on Ti and 1 eV on V), from cells of slightly less and more volume with the shape and atoms relaxed, at 0 K", "program": "dft", "known_error": "In our tests of r²SCAN on nine mostly stiff crystals without moments, the gap's dE/d ln V was on average 1.0 eV from the measured one and its dE/dP 7 meV per GPa, though a soft crystal's error per GPa can be many times that, and those tests say nothing of a magnet's slopes."}, "notes": ["The remaining notes are on the crystal's structure and ground state.", "In our tests on oxides, the gap in r²SCAN with a U missed measured ones by 0.5 eV on average, and was about as often too wide as too narrow.", "r²SCAN+U can choose the wrong magnetic order, or give one to a crystal that really has none."], "caution": "Some of these results are doubtful; see the notes after them.", "values": {"gap_slope_with_pressure_meV_per_GPa": -3.5, "gap_slope_with_log_volume_eV": 0.77, "least_direct_gap_slope_with_log_volume_eV": null, "log_moment_slope_with_log_volume": 0.3, "hydrostatic_bulk_modulus_GPa": 218}, "structure": {"cell": {"a": 5.462, "b": 8.994, "c": 8.998, "alpha": 68, "beta": 84.25, "gamma": 84.41}, "sites": [["Ti", "1a", 0.0021, 0.0034, 0.0002], ["V", "1a", 0.0042, 0.5036, 0.504], ["V", "1a", 0.0092, 0.2542, 0.2535], ["V", "1a", 0.0162, 0.7558, 0.7542], ["V", "1a", 0.407, 0.1078, 0.1012], ["V", "1a", 0.4026, 0.8511, 0.8496], ["V", "1a", 0.404, 0.3541, 0.353], ["V", "1a", 0.4023, 0.5995, 0.6045], ["V", "1a", 0.5065, 0.2521, 0.7523], ["V", "1a", 0.507, 0.5069, 0.0026], ["V", "1a", 0.5068, 0.7543, 0.255], ["V", "1a", 0.512, 0.0033, 0.5035], ["V", "1a", 0.901, 0.6018, 0.1043], ["V", "1a", 0.9066, 0.0989, 0.6008], ["V", "1a", 0.9059, 0.3557, 0.853], ["V", "1a", 0.9066, 0.8521, 0.3556], ["O", "1a", 0.047, 0.8076, 0.9624], ["O", "1a", 0.0537, 0.2032, 0.0574], ["O", "1a", 0.0531, 0.3, 0.4545], ["O", "1a", 0.0583, 0.7037, 0.5556], ["O", "1a", 0.1964, 0.393, 0.7085], ["O", "1a", 0.207, 0.4614, 0.1461], ["O", "1a", 0.2092, 0.9605, 0.6453], ["O", "1a", 0.2081, 0.9, 0.2064], ["O", "1a", 0.3534, 0.0549, 0.9033], ["O", "1a", 0.3563, 0.5489, 0.4038], ["O", "1a", 0.3658, 0.6453, 0.8035], ["O", "1a", 0.3615, 0.1525, 0.3033], ["O", "1a", 0.5513, 0.3024, 0.954], ["O", "1a", 0.5573, 0.2082, 0.5556], ["O", "1a", 0.5588, 0.8022, 0.4526], ["O", "1a", 0.5551, 0.7071, 0.0583], ["O", "1a", 0.7065, 0.3978, 0.2076], ["O", "1a", 0.7025, 0.455, 0.6485], ["O", "1a", 0.7085, 0.9009, 0.7054], ["O", "1a", 0.7138, 0.9615, 0.1436], ["O", "1a", 0.859, 0.6497, 0.3062], ["O", "1a", 0.8597, 0.0501, 0.3983], ["O", "1a", 0.8559, 0.5502, 0.9027], ["O", "1a", 0.8635, 0.145, 0.812]], "relaxed_in": "r²SCAN+U (U = 1.4 eV on Ti and 1 eV on V)", "starting_structure": "a calculated one from the Materials Project"}, "ground_state": {"method": "r²SCAN+U", "program": "dft", "energy_above_hull_meV_per_atom": 6, "band_gap_eV": 0.3, "magnetic_order": "ferrimagnetic", "kind_of_order_is_decided_in_this_method": false}, "notes_on_the_results": {"notes": ["With 1% less and more volume (steps of 0.01 in ln V), and the shape and atoms relaxed, in the same magnetic order, the pressure changes by +2.23 and −2.14 GPa, which is a bulk modulus of 218 GPa. Each 1% of volume changes a by 0.30%, b by 0.34% and c by 0.33%, and the angles too.", "The r²SCAN+U gap changes by −7 meV when squeezed and by +8 meV when stretched, so dE/d ln V is 0.77 eV and dE/dP is −3.5 meV per GPa.", "The least direct gap is given no slope, since the cell folds the bands of a smaller one.", "The integral of the spin density's size, which is 0.77 μB per atom, changes by −0.31% when squeezed and by +0.30% when stretched, so d ln m/d ln V is 0.30. The net moment doesn't change.", "A slope of under 1 eV in the volume is within the method's error, so even its sign is unsure.", "The remaining notes are on the crystal's structure and ground state.", "The magnetic order is undecided, since the runs disagree on how the lowest states rank.", "Against the structure on which the magnetic orders were first compared, the lowest one's relaxation shifts atoms by up to 0.07 Å."]}, "run_times": {"this_property": ["r²SCAN+U relaxation in a fixed cell, 9 runs (40 atoms, 112 k-points, spin-polarised): from 5.5 min (2 steps) to 27 min (6 steps) on 16 vCPUs (AMD EPYC), summing to 2.1 h.", "r²SCAN+U single point with band energies, 3 runs (40 atoms, 112 k-points, bands at 181 k-points, spin-polarised): 4.1 to 6.8 min each on 16 vCPUs (AMD EPYC), summing to 15 min.", "Together these used 37 vCPU-hours."]}}